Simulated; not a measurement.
{"reaction": "WO2HI → WO2 + HI", "what": "Reductive elimination of H–I from hydridoiododioxotungsten, in the gas", "about": "Each species is calculated as one uncharged molecule in vacuum, in its lowest form found, whatever its form in a real solid, liquid or vapour. Molecules are chosen to fill series, and some have never been made.", "series": ["Reductive elimination of H–X from WO2HX, in the gas"], "method": {"program": "The DFT code, in Gaussian basis sets, with all electrons and scalar relativity (X2C).", "structures": "Shapes, conformers and spins were searched with the learned potential OrbMol-v2. The lowest few of each spin were then relaxed in PBE0-D3(BJ), which also gave the harmonic vibrations. That used x2c-TZVPPall on C and H, and the energies' basis on other atoms.", "energies": "Single points on those structures, each with a search for lower electronic states, in x2c-TZVPPall (quadruple zeta from K on) with added diffuse functions, and with no counterpoise correction. Open shells are unrestricted, and so is a singlet where that lowers it. Each species has the spin that is lowest in ωB97M-V, which is the main method. ωB97M(2) is a double hybrid. Its second-order term can fail badly for a partly filled d shell, above all in the first row.", "CCSD(T)": "On restricted Hartree–Fock orbitals, in x2c-TZVPPall, plus MP2's change on going to x2c-QZVPPall with added diffuse functions. Hf to Hg instead have cc-pwCVTZ-PP and cc-pwCVQZ-PP, with core potentials. The valence is correlated, with any shells just under it, and the rest is frozen. It isn't extrapolated to a complete basis.", "thermal_terms": "An ideal gas at 1 bar, of rigid rotors with PBE0-D3(BJ)'s unscaled harmonic vibrations. The entropy of modes under about 100 cm⁻¹ is damped by Grimme's formula. Only one conformer counts, so entropies and free energies of floppy molecules are rough. All the methods share these terms, and the spin–orbit shift.", "charges_and_bond_orders": "Intrinsic charges and spin populations come from the DFT code's own form of intrinsic atomic orbitals, and bond orders are Wiberg–Mayer indices in similar orbitals.", "spin_orbit_coupling": "Its shift is that of self-consistent two-component PBE0, in a triple-zeta basis with spin–orbit core potentials on heavy atoms. A light degenerate radical has its first-order lowering instead, and a free F, Cl or Br atom has its hydride's shift plus that lowering (an atom's from the DFT code's built-in PBE atom)."}, "check_against_measurements": "This reaction counts as unchecked, as the check had too few cases like it. On 16 measured enthalpies of reductive elimination (of H2, CH4, SiH4 or a halogen, mostly from groups 13 and 14), ωB97M-V is off by a mean of 11 kJ/mol (3.7%), and passes the marks that were set beforehand.", "check_of_the_search": "Of 139 random reactions that were searched again, with 2.5 times the effort and other random starts, 0 of 263 species and 2 of 32 saddles came out over 4 kJ/mol lower. The largest fall in a barrier was 41 kJ/mol (13%). The reaction enthalpies moved by a mean of 0.1 kJ/mol (0.04%). That leaves out 1 whose repeat hadn't ended.", "doubts": ["Some of these results are doubtful; see the notes after them."], "products_less_reactants": {"enthalpy_at_298_K_kJ_per_mol": {"ωB97M-V": 360.1, "PBE0-D3(BJ)": 371.0, "r²SCAN-D4": 377.0, "ωB97M(2)": 374.1, "CCSD(T)": 352.5}, "agreement": "The 5 values agree on its sign. They span 25 kJ/mol, or 7% of ωB97M-V's.", "its_parts_kJ_per_mol": {"ωB97M-V electronic energy": 366.8, "spin–orbit shift": -0.8, "PBE0-D3(BJ) zero-point energy": -9.2, "heating to 298 K": 3.2}, "PBE0-D3(BJ)_entropy_at_298_K_J_per_mol_K": 139, "ωB97M-V_Gibbs_energy_at_1_bar_kJ_per_mol": {"298 K": 319, "500 K": 290, "700 K": 263}, "D3(BJ)_dispersion's_part_of_PBE0's_value_kJ_per_mol": 7.7}, "barrier": {"path": "One step, in the reactant's spin, in which a hydrogen moves from the centre to the ligand, which leaves. No other mechanism was searched, and one may be faster.", "search": "It's the lowest found in 16 tries with the learned potential OrbMol-v2, refined in PBE0-D3(BJ). It was followed downhill to both sides in PBE0-D3(BJ) too.", "check_against_measurements": "This reaction counts as unchecked, as the check had too few cases like it. A check on 9 measured activation energies (of β-hydride elimination from alkyls of B, Al and Ga, and of the decay of SiH4, Si2H6 and GeH4) missed its marks, as only 5 gave a saddle in PBE0. With ωB97M-V added for such saddles, 9 of the same cases give one, and ωB97M-V is off by a mean of 10 kJ/mol (6.3%), and most on Si2H6, whose saddle lies under its products. Its changes between like molecules are 83% off, and too few are clear for a verdict.", "notes": ["In enthalpy the saddle lies below the separate products, so parting those takes more than this barrier."], "from_the_separate_reactants_to_the_saddle_without_tunnelling": {"enthalpy_at_298_K_kJ_per_mol": {"ωB97M-V": 315.2, "PBE0-D3(BJ)": 316.4, "r²SCAN-D4": 318.5, "ωB97M(2)": 332.0, "CCSD(T)": 320.8}, "agreement": "The 5 values agree on its sign. They span 17 kJ/mol, or 5% of ωB97M-V's.", "its_parts_kJ_per_mol": {"ωB97M-V electronic energy": 323.0, "spin–orbit shift": -1.2, "PBE0-D3(BJ) zero-point energy": -8.8, "heating to 298 K": 2.1}, "PBE0-D3(BJ)_entropy_at_298_K_J_per_mol_K": 19, "ωB97M-V_Gibbs_energy_at_1_bar_kJ_per_mol": {"298 K": 310, "500 K": 308, "700 K": 306}, "D3(BJ)_dispersion's_part_of_PBE0's_value_kJ_per_mol": 0.7}, "saddle_in_PBE0-D3(BJ)": {"imaginary_wavenumber_cm⁻¹": 604, "breaking": [{"bond": "W–H", "length_Å": 2.863, "order": 0.08}, {"bond": "W–I", "length_Å": 2.883, "order": 0.41}], "forming": [{"bond": "I–H", "length_Å": 1.643, "order": 0.9}], "moving_hydrogen's_intrinsic_charge_e": 0.09, "centre's_intrinsic_charge_e": 1.01, "atoms_Å": "W 0.000 0.000 0.000; O 0.119 -1.247 -1.146; O -1.561 0.666 0.055; H 2.226 1.782 0.256; I 2.198 0.894 1.638"}}, "rates": {"method": "Transition-state theory for this one path, with no tunnelling or recrossing. It's capped where the step or its reverse would outrun the collisions of hard spheres 5 Å across. It's the forward rate alone, in the high-pressure limit, so a small molecule at a reactor's pressure can be far slower, and a surface far faster. The rates aren't checked against measurements, and an error of 10 kJ/mol changes one 8-fold at 300 °C. The methods share their entropies, whose error can be tenfold too, and isn't in the spread.", "200 °C": {"log10_of_the_rate_per_s": {"ωB97M-V": -22.8, "PBE0-D3(BJ)": -24.1, "r²SCAN-D4": -24.7, "ωB97M(2)": -24.4, "CCSD(T)": -22.0}, "spread_across_methods_in_powers_of_ten": 2.7, "in_ωB97M-V": {"set_by": "the products' parting", "ΔH_kJ_per_mol": 359, "log10_of_the_prefactor_of_exp(−ΔH/RT)_per_s": 16.8}}, "300 °C": {"log10_of_the_rate_per_s": {"ωB97M-V": -16.0, "PBE0-D3(BJ)": -17.0, "r²SCAN-D4": -17.5, "ωB97M(2)": -17.2, "CCSD(T)": -15.4}, "spread_across_methods_in_powers_of_ten": 2.1, "in_ωB97M-V": {"set_by": "the products' parting", "ΔH_kJ_per_mol": 358, "log10_of_the_prefactor_of_exp(−ΔH/RT)_per_s": 16.7}}, "400 °C": {"log10_of_the_rate_per_s": {"ωB97M-V": -11.1, "PBE0-D3(BJ)": -12.0, "r²SCAN-D4": -12.5, "ωB97M(2)": -12.2, "CCSD(T)": -11.1}, "spread_across_methods_in_powers_of_ten": 1.4, "in_ωB97M-V": {"set_by": "the products' parting", "ΔH_kJ_per_mol": 357, "log10_of_the_prefactor_of_exp(−ΔH/RT)_per_s": 16.6}}}, "species": [{"species": "WO2HI", "name": "hydridoiododioxotungsten", "formula": "HIO2W", "spin": "singlet", "starts_relaxed": {"by the learned potential": 16, "by DFT, until clearly higher": 3}, "in_PBE0-D3(BJ)": {"bonds_to_the_centre": [{"ligand": "O", "count": 2, "distances_Å": {"W–O": 1.686}, "bond_order": 1.88, "relaxed_force_constant_N_per_m": 933, "ligand's_intrinsic_charge_e": -0.52}, {"ligand": "H", "count": 1, "distances_Å": {"W–H": 1.709}, "bond_order": 0.79, "relaxed_force_constant_N_per_m": 242, "ligand's_intrinsic_charge_e": -0.22}, {"ligand": "I", "count": 1, "distances_Å": {"W–I": 2.603}, "bond_order": 0.97, "relaxed_force_constant_N_per_m": 207, "ligand's_intrinsic_charge_e": -0.24}], "angles_degrees": {"H–W–I": [113], "H–W–O": [103], "I–W–O": [114], "O–W–O": [108]}, "centre's_charge_e": {"intrinsic": 1.51, "Bader": 2.44}, "dipole_moment_D": 2.64, "highest_filled_level_eV": -8.72, "orbital_gap_eV": 5.18, "zero_point_energy_kJ_per_mol": 37.9, "entropy_at_298_K_J_per_mol_K": 341, "strongest_harmonic_infrared_bands_[cm⁻¹,km/mol]": [[151, 10], [211, 16], [1027, 160], [1077, 108], [2043, 67]], "atoms_Å": "W 0.000 0.000 0.000; O -0.008 -1.420 -0.909; O -1.595 0.489 0.244; H 0.597 1.162 -1.103; I 1.413 -0.145 2.182"}}, {"species": "WO2", "name": "tungsten dioxide", "formula": "O2W", "spin": "singlet", "⟨S²⟩_in_ωB97M-V": 0.443, "spins_tried": ["singlet", "triplet"], "electronic_energies_of_other_low_spins_over_this_one_kJ_per_mol": {"triplet": {"ωB97M-V": 20.7, "PBE0-D3(BJ)": 12.4, "r²SCAN-D4": 12.0, "ωB97M(2)": 24.9}}, "starts_relaxed": {"by the learned potential": 18, "by DFT, until clearly higher": 6}, "in_PBE0-D3(BJ)": {"bonds_to_the_centre": [{"ligand": "O", "count": 2, "distances_Å": {"W–O": 1.678}, "bond_order": 2.07, "relaxed_force_constant_N_per_m": 946, "ligand's_intrinsic_charge_e": -0.52}], "angles_degrees": {"O–W–O": [107]}, "centre's_charge_e": {"intrinsic": 1.04, "Bader": 1.71}, "centre's_intrinsic_spin_population": 0.0, "dipole_moment_D": 3.6, "highest_filled_level_eV": -6.95, "orbital_gap_eV": 3.68, "zero_point_energy_kJ_per_mol": 14.7, "entropy_at_298_K_J_per_mol_K": 273, "strongest_harmonic_infrared_bands_[cm⁻¹,km/mol]": [[346, 1], [1029, 169], [1082, 70]], "atoms_Å": "W 0.000 0.000 0.000; O 1.501 0.748 0.060; O -1.001 0.999 -0.902"}}, {"species": "HI", "name": "hydrogen iodide", "formula": "HI", "smiles": "I", "spin": "singlet"}], "notes_on_the_results": {"doubts": ["In ωB97M-V, WO2 is a mixture of spins (⟨S²⟩ is 0.44, against 0.00 for a pure singlet), and its energy isn't corrected for that.", "In ωB97M-V, the saddle is a mixture of spins (⟨S²⟩ is 0.68, against 0.00 for a pure singlet), and its energy isn't corrected for that."]}, "run_times": ["search over shapes, conformers and spins, with the learned potential OrbMol-v2, 3 runs (2 to 5 atoms): 10 to 20 s each on 4 vCPUs (AMD EPYC).", "PBE0-D3(BJ) relaxations and vibrations, in the DFT code, 3 runs (2 to 5 atoms): 9 to 537 s each on 4 vCPUs (AMD EPYC).", "single points in four functionals, with PBE0's charges and bond orders, in the DFT code, 5 runs (2 to 5 atoms): 8 to 128 s each on 4 vCPUs (AMD EPYC).", "PBE0 single points without and with spin–orbit coupling, in the DFT code, 4 runs (2 to 5 atoms): 3 to 66 s each on 4 vCPUs (AMD EPYC).", "CCSD(T) in a triple-zeta basis, and MP2 in a quadruple-zeta one, in the DFT code, 2 runs (5 atoms): 19 to 26 s each on 16 vCPUs (AMD EPYC).", "CCSD(T) in a triple-zeta basis, and MP2 in a quadruple-zeta one, in the DFT code (3 atoms): 7 s on 8 vCPUs (AMD EPYC).", "CCSD(T) in a triple-zeta basis, and MP2 in a quadruple-zeta one, in the DFT code (2 atoms): 3 s on 4 vCPUs (AMD EPYC).", "search for the saddle point, with the learned potential OrbMol-v2 (5 atoms): 50 s on 4 vCPUs (AMD EPYC).", "PBE0-D3(BJ) saddle search and vibrations, in the DFT code (5 atoms): 1,118 s on 4 vCPUs (AMD EPYC)."]}